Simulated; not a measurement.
{"formula": "Y2Pd", "space_group": "Pnma", "property": "Bader charges", "method": {"name": "r²SCAN, with Bader's analysis of the density", "program": "our DFT code", "known_error": "In our tests on over 100 crystals, our DFT code's and VASP's mean charges of an element differed by 0.01 e in the median, and by about 0.3 e at most, in perchlorates, where our DFT code's match a calculation with all the electrons."}, "notes": ["A Bader charge is not an oxidation state: in a salt it's usually smaller, and in an alloy it also counts how the atoms share the space.", "Our own script averages the atoms' charges, and gives any maximum of the density on a bond between two like atoms of a non-metal or metalloid to those atoms.", "Electrons between the atoms, as in an electride, count as an atom's unless the density has a maximum there."], "caution": "The crystal's structure or ground state is in some doubt; see the notes after the results.", "values": {"mean_charges_e": {"Y": 1.38, "Pd": -2.77}, "mean_basin_volumes_Å3": {"Y": 18.9, "Pd": 38.7}}, "structure": {"cell": {"a": 7.106, "b": 4.921, "c": 8.758}, "sites": [["Y", "4c", 0.0147, 0.25, 0.1689], ["Y", "4c", 0.1428, 0.25, 0.5837], ["Pd", "4c", 0.2408, 0.25, 0.9079]], "relaxed_in": "r²SCAN", "starting_structure": "a calculated one from the Open Quantum Materials Database"}, "ground_state": {"method": "r²SCAN", "program": "our DFT code", "energy_above_hull_meV_per_atom": 5, "magnetic_order": "none"}, "notes_on_the_results": {"notes": ["The remaining notes are on the crystal's structure and ground state.", "Learned potentials relaxed some other structures of this formula and put them higher, and DFT didn't calculate them, so one may still be lower."]}, "run_times": {"this_property": ["Our DFT code, r²SCAN single point with Bader charges (12 atoms, 280 k-points): 39 s on 4 vCPUs (AMD EPYC)."]}}